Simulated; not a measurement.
{"formula": "AgGa5", "space_group": "Cmmm", "property": "electric field gradients and quadrupole couplings", "method": {"name": "r²SCAN", "program": "dft", "known_error": "In our tests on 74 crystals, 83 quadrupole couplings of various elements lay typically 10% from the measured ones, and within 25% four times in five, though small ones can be far off."}, "notes": ["The gradients are for atoms at rest. Vzz is the tensor's principal value of largest size. A coupling is the size of eQVzz/h, for the isotope's tabulated quadrupole moment Q (Stone, IAEA, INDC(NDS)-0833, 2021). A site's number counts its element's sites in the structure's order."], "caution": "Some of these results are doubtful; see the notes after them.", "values": {"sites": {"Ag": {"Vzz_1e21_V_per_m2": null}, "Ga1": {"Vzz_1e21_V_per_m2": -0.52, "asymmetry": 0.55, "Vzz_axis": "along b", "isotope": "69Ga", "quadrupole_coupling_size_MHz": 2.17, "highest_NQR_line_MHz": 1.14}, "Ga2": {"Vzz_1e21_V_per_m2": 0.79, "asymmetry": 0.14, "Vzz_axis": "along c", "isotope": "69Ga", "quadrupole_coupling_size_MHz": 3.28, "highest_NQR_line_MHz": 1.65}, "Ga3": {"Vzz_1e21_V_per_m2": 0.51, "asymmetry": 0.68, "Vzz_axis": "along c", "isotope": "69Ga", "quadrupole_coupling_size_MHz": 2.09, "highest_NQR_line_MHz": 1.12}}}, "structure": {"cell": {"a": 4.067, "b": 12.292, "c": 4.224}, "sites": [["Ag", "2a", 0, 0, 0], ["Ga", "2c", 0.5, 0, 0.5], ["Ga", "4i", 0, 0.3351, 0], ["Ga", "4j", 0, 0.1655, 0.5]], "relaxed_in": "r²SCAN", "starting_structure": "a calculated one from the Alexandria database"}, "ground_state": {"method": "r²SCAN", "program": "dft", "energy_above_hull_meV_per_atom": 137, "magnetic_order": "none"}, "notes_on_the_results": {"notes": ["In 10²¹ V/m², Vzz comes out as +0.14 (asymmetry 0.34) at Ag. That isn't given as a value, since it changes much with the k-points.", "At Ga1, a coarser mesh of k-points changes the gradient by 11%.", "By Löwdin's projections, Ga1's p orbital along the axis of Vzz holds 0.63 electrons, and the two across it 0.68 each on average; Ga2's p orbital along the axis of Vzz holds 0.59 electrons, and the two across it 0.64 each on average; Ga3's p orbital along the axis of Vzz holds 0.64 electrons, and the two across it 0.62 each on average. These counts move charge from anions to cations, so they compare only between sites with like neighbours, and to about 0.03 electron. In our tests an imbalance of under 0.2 electron followed the gradient poorly.", "The remaining notes are on the crystal's structure and ground state.", "Another structure of this formula, one from Alexandria in space group P4/mmm, lies 10 meV per atom below the crystal."]}, "run_times": {"this_property": ["r²SCAN single point with electric field gradients, 2 runs (6 atoms): 8 s (1,920 k-points) and 12 s (3,900 k-points) on 16 vCPUs (AMD EPYC).", "r²SCAN single point (6 atoms, 768 k-points): 39 s on 4 vCPUs (Intel Xeon).", "Together these used 7.9 vCPU-minutes."]}}